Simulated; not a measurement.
{"formula": "Mn4As3", "space_group": "C2/m", "property": "surface energy and work function", "of": {"face": "(0 0 1)", "terminations": ["half a plane of Mn, with As at 1.42 Å, Mn at 1.52 Å, As at 1.63 Å, Mn at 3.04 Å and Mn at 4.06 Å beneath it as cut", "half a plane of Mn, with MnAs at 1.03 Å beneath it as cut"]}, "method": {"name": "r²SCAN on a slab", "program": "dft", "known_error": "In our r²SCAN tests on four faces of Fe and Ni, work functions were 0.25 to 1.0 eV too low, and Fe's mean surface energy matched measurement; other magnets' are untested."}, "notes": ["The slab was started in the crystal's magnetic order, and no other was tried at the face.", "The surface stress is rough: in our test on one face of a metal, it went from 0.8 to 1.9 N/m with the mesh and the thickness.", "The moments are sizes, for each element's outermost atoms, however deep those lie. Each is within a sphere whose radius is about 0.4 of its atom's shortest bond, so a change in that bond at the face changes the value by that alone.", "The cut leaves half of one plane on each side, and a face that ends in a whole plane can have very different values.", "The cut breaks 19.8 Mn–As (2.49 to 2.69 Å) and 2.0 Mn–Mn (2.89 Å) bonds per nm², for the two new faces together.", "The slab's two sides differ, so its energy and stress are their means, and any pair of numbers is in the order of the terminations.", "The slab is bare and stoichiometric. A learned potential (PET-OMat) chose its cut and starting positions, from which r²SCAN relaxed it, with its middle held. A reconstruction may have been missed, and no other thickness was tried.", "The remaining notes are on the crystal's structure and ground state.", "A non-collinear magnetic order, of which none was calculated, may be lower.", "r²SCAN can give a metal moments that are too large, or that the real one lacks, and can choose the wrong order.", "r²SCAN's large moments on Mn made several metals' volumes over 5% too large in our tests."], "caution": "The crystal's structure or ground state is in some doubt; see the notes after the results.", "structure": {"cell": {"a": 13.679, "b": 3.69, "c": 9.554, "beta": 100.82}, "sites": [["Mn", "2a", 0, 0, 0], ["Mn", "2c", 0, 0, 0.5], ["Mn", "4i", 0.2221, 0, 0.1621], ["Mn", "4i", 0.3455, 0, 0.5526], ["Mn", "4i", 0.4343, 0, 0.2703], ["As", "4i", 0.0666, 0, 0.2762], ["As", "4i", 0.1843, 0, 0.6515], ["As", "4i", 0.3628, 0, 0.011]], "relaxed_in": "r²SCAN", "starting_structure": "a calculated one from the Materials Project", "slab": {"atoms": 56, "thickness_A": 18.8, "surface_cell": {"a": 7.08, "b": 7.38, "gamma": 74.9}}}, "values": {"mean_surface_energy_J_per_m2": 0.79, "work_function_eV": [4.25, 4.0], "mean_tensile_surface_stress_averaged_over_directions_N_per_m": 0.4, "outer_atoms_move_out_from_slab_middle_A": [{"Mn": -0.52}, {"Mn": -0.61}], "moment_within_spheres_of_topmost_atoms_μB": [{"Mn": 3.98}, {"Mn": 3.86}], "their_moment_within_spheres_in_the_crystal_μB": [{"Mn": 3.86}, {"Mn": 3.86}]}, "ground_state": {"method": "r²SCAN", "program": "dft", "energy_above_hull_meV_per_atom": 0, "magnetic_order": "antiferromagnetic", "kind_of_order_is_decided_in_this_method": false}, "notes_on_the_results": {"notes": ["Another cut of this face gives 0.83 J/m², as the mean of its two sides.", "Another cut of this face gives 0.84 J/m², as the mean of its two sides.", "The remaining notes are on the crystal's structure and ground state.", "Learned potentials relaxed some other structures of this formula and put them higher, and DFT didn't calculate them, so one may still be lower.", "The magnetic order is undecided, since the lowest states are too close to rank with confidence.", "In its magnetic order, a distortion shifts atoms by up to 0.04 Å, which is averaged out in the structure that is given."]}, "run_times": {"this_property": ["The learned potential PET-OMat, first guess at the structure, which DFT may not use (28 atoms): 12 s on 4 vCPUs (Intel Xeon).", "The learned potential PET-OMat, screening and relaxations of candidate slabs, 3 runs (at most 96 atoms): from 54 s (1 face) to 2.4 min (8 faces) on 16 vCPUs (AMD EPYC), summing to 4.9 min.", "r²SCAN relaxation in a fixed cell, 7 runs (spin-polarised, cell with vacuum): from 14 min (28 atoms, 60 k-points, 5 steps) to 2.0 h (56 atoms, 30 k-points, 5 steps) on 16 vCPUs, summing to 10 h.", "r²SCAN single point, 9 runs (spin-polarised): from 8.3 min (28 atoms, 480 k-points) to 46 min (56 atoms, 64 k-points, cell with vacuum) on 32 vCPUs, summing to 3.4 h.", "r²SCAN single point, 2 runs (spin-polarised, cell with vacuum): 8.9 min (28 atoms, 120 k-points) and 89 min (56 atoms, 45 k-points) on 16 vCPUs.", "Together these used 296 vCPU-hours.", "These runs were for 7 cuts of its faces together."]}}